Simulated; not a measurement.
{"formula": "RbKRu2S4", "space_group": "C2", "property": "refractive index and optical absorption", "method": {"name": "r²SCAN+rVV10 by independent particles, moved to HSE06's gap, without excitons, local fields, phonons or spin–orbit coupling", "program": "dft", "known_error": "Our tests don't cover a spectrum that fails its checks."}, "notes": ["Coordinates of k are in the reciprocal axes of the conventional cell.", "The remaining notes are on the crystal's structure and ground state.", "r²SCAN+rVV10 can choose the wrong magnetic order, or give one to a crystal that really has none."], "caution": "Some of these results are doubtful; see the notes after them.", "structure": {"cell": {"a": 7.046, "b": 11.201, "c": 5.419, "beta": 112.95}, "sites": [["Rb", "2a", 0, 0, 0], ["K", "2b", 0, 0.2837, 0.5], ["Ru", "2a", 0, 0.6433, 0], ["Ru", "2b", 0, 0.6435, 0.5], ["S", "4c", 0.1973, 0.5304, 0.3513], ["S", "4c", 0.201, 0.7549, 0.8529]], "relaxed_in": "r²SCAN+rVV10", "starting_structure": "a calculated one from the Open Quantum Materials Database"}, "values": {"refractive_index_at_589_nm": null, "onset_of_direct_absorption_at_1_per_μm_eV": null}, "ground_state": {"method": "r²SCAN+rVV10", "program": "dft", "energy_above_hull_meV_per_atom": 122, "magnetic_order": "ferrimagnetic"}, "notes_on_the_results": {"notes": ["The unshifted direct gap is under 0.15 eV. The dipoles grow as one over that gap, and a shift doesn't shrink them, so the absorption near the edge can be far too high. So none of the figures in these notes is given as a value.", "Optical spectrum by independent particles, in the DFT code with r²SCAN+rVV10, without excitons, local fields, phonons or spin–orbit coupling. Every transition is moved up by 0.93 eV, which makes the least direct gap 1.05 eV, as in HSE06. The band gap in HSE06 is 0.87 eV, and without phonons nothing is absorbed between the two.", "The transition across r²SCAN+rVV10's least direct gap, at a point near k = (0.19, 0, −0.43), is weak: its Kane energy 2|p|²/m is 0.23 eV, as a mean over polarisations. That is summed over the 2 transitions within about 0.03 eV of the lowest. No transition at that point up to 3.0 eV higher has a mean Kane energy of 1 eV. But absorption is strong just above that gap, from transitions at other k-points, so this one doesn't describe the edge, which is given no Kane energy.", "Averaged over polarisations, absorption reaches 1 per μm (10⁴ cm⁻¹) at 1.05 eV, which is 0.18 eV above the band gap of 0.87 eV, and 10 per μm at 1.08 eV. At 589 nm (2.10 eV) it is 22 per μm.", "The polarisations' onsets lie close together: their spread, from where one reaches 1 per μm to where all do, is 0.06 eV.", "Up to 8 eV, the mean ε₂, smoothed by 0.1 eV, has peaks of 15 at 1.4 eV, 9.7 at 2.6 eV, 8.9 at 4.2 eV and 6.3 at 6.6 eV.", "With the ions held, the mean permittivity is 11.86 in the static limit, for a long-wave index of 3.44 and a birefringence of 1.214. At 589 nm the mean refractive index is 2.53 (1.87 nearly perpendicular to the bc plane, 2.30 along b and 3.38 at 8° from c), with a birefringence of 1.514. That photon's energy lies above the direct gap, so the index there is the real part of a complex one, and can change fast with the wavelength. The mean index rises by 0.4191 from 656 to 486 nm, for an Abbe number of 3.7, which doesn't count, since the crystal absorbs at or near those wavelengths.", "Sunlight (AM1.5G) offers 52.1 mA/cm² above the band gap of 0.87 eV, of which a film 500 nm thick on a mirror, with no reflection at its front, absorbs 45.7 by direct transitions. With only the radiative loss of a perfect absorber with that gap, the film's efficiency would be 24.4%.", "The shift exceeds the gap that it corrects, so the strength of the absorption near the edge is uncertain. In a magnet one shift for all transitions is crude, and those within an ion's own shell, which colour many such crystals, are missing.", "HSE06 can hold up moments and open a false gap in a compound of a 4d or 5d metal that is really a metal, as many ruthenates and molybdates are.", "The remaining notes are on the crystal's structure and ground state.", "Its opposed Ru moments are equal, as in an antiferromagnet, and it counts as ferrimagnetic only because no symmetry relates their sites.", "Calculated moments can open a gap as narrow as this crystal's in one that is really a metal, as r²SCAN's do in TaSe₂, though a real gap may also be wider.", "The ground state leaves out spin–orbit coupling, which is strong on Ru, and can change or remove the moments, and with them the order and any gap."]}, "run_times": {"this_property": ["HSE06 single point with band energies, 2 runs (8 atoms, 36 k-points, bands at 10 k-points, spin-polarised): 56 to 63 s each on 16 vCPUs (Intel Xeon).", "PBEsol+U single point, 2 runs (8 atoms, 18 k-points, spin-polarised): 9 to 10 s each on 4 vCPUs (Intel Xeon).", "PBEsol+U search for the lowest filling of the orbitals (8 atoms, 18 k-points, spin-polarised, light settings): 10 s on 4 vCPUs (Intel Xeon).", "r²SCAN+rVV10 single point with independent-particle optics (8 atoms, 480 k-points, 240-point k-mesh for the optics, 84 bands, k·p interpolation between the k-points, spin-polarised): 1.8 min on 16 vCPUs (Intel Xeon).", "r²SCAN+rVV10 single point with independent-particle optics (8 atoms, 480 k-points, 1 k-point for the optics, 21 empty bands, spin-polarised): 1.8 min on 16 vCPUs (Intel Xeon).", "Together these used 90 vCPU-minutes."]}}